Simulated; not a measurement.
{"material": "amorphous La₅₉Si₄₁ oxide", "family": "amorphous high-κ oxides", "design": {"base": "La", "second": "Si", "second_percent": 41, "third": null, "third_percent": 0, "fourth": null, "fourth_percent": 0, "nitrogen": 0}, "nominal_atomic_percent": {"La": 21.81, "O": 63.03, "Si": 15.16}, "method": "One cell of this glass, which learned potentials quenched from the melt and DFT then relaxed. One cell's values scatter about the glass's. Springs kept the hot anions from pairing. So fast a quench leaves more disorder than a real glass has, and the composition may really crystallise or unmix. VASP then calculated the cells in r²SCAN+rVV10 at one k-point, without spin. A cell counts as relaxed if no force is over 0.15 eV/Å. A learned potential proposes how the ions follow a strain or a field, and directions in which it slides are pinned. That can leave one cell's modulus a fifth too high. The moduli are Voigt's averages, an upper bound. Neighbours are counted within 1.32 times the cation's usual distance to its three nearest anions, and their means are over the cations. The mean bond length averages each kind of bond's median. The formation energy is from the elements' crystals and molecules, whose runs had their own cutoff and k-meshes, with no correction. The electrons' responses are plain r²SCAN's. The spectrum is of independent electrons on a finer mesh, with the empty bands raised by HSE06's shift. Tauc's line is fitted where α is 30,000 to 200,000 per cm, and no gap is given where it ends well below the cells' lowest transitions. The index is at 633 nm, from ε∞ in a finite field, with that spectrum's dispersion.", "check_against_measurements": {"summary": "Against measurements on dense films and bulk glasses of oxides and oxynitrides, this method's mean error, and its root-mean-square error in a change, were: density 1% low and 5% (45 cases); Young's modulus 18% low and 21% (29 cases); index 1% high and 3% (34 cases); dielectric constant κ 3% low and 37% (76 cases); Tauc gap 13% low and 23% (31 cases, and 1 with no value). Over amorphous materials of all sorts, they were 1% high and 2% for 50 bond lengths, and 1% high and 13% for 53 coordination numbers. No formation energy or thermal conductivity was compared.", "properties": {"density": {"bar": "met", "least_change_taken_as_resolved": "12%"}, "Young's modulus": {"bar": "missed, with an error in a change of 21% (23% among films), against a bar of 11% and 64% for predicting no change", "least_change_taken_as_resolved": "26%"}, "refractive index": {"bar": "missed, with an error in a change of 4.1% among films, against a bar of 3.5% and 19% for predicting no change", "least_change_taken_as_resolved": "7%"}, "dielectric constant κ": {"bar": "missed, with an error in a change of 37% (45% among films), against a bar of 15% and 90% for predicting no change", "least_change_taken_as_resolved": "57%"}, "Tauc gap": {"bar": "missed, with an error in a change of 23%, against a bar of 9% and 39% for predicting no change", "least_change_taken_as_resolved": "26%"}, "mean bond length": {"bar": "missed, with an error in a change of 2.7% among films, against a bar of 2% and 22% for predicting no change", "least_change_taken_as_resolved": "4%"}, "mean coordination number": {"bar": "missed, with an error in a change of 13% (15% among films), against a bar of 10% and 69% for predicting no change", "least_change_taken_as_resolved": "17%"}}}, "atoms_in_the_cell": {"La": 22, "O": 63, "Si": 15}, "density_g_per_cm3": 5.118, "youngs_modulus_gpa": 85.864, "mean_coordination": 5.973, "mean_bond_length_angstrom": 2.278, "formation_energy_ev_per_atom": -3.517, "bulk_modulus_gpa": 87.005, "shear_modulus_gpa": 32.146, "failures": [], "structure_from_the_learned_potential": {"cubic_cell_side_angstrom": 11.37, "positions_angstrom": {"La": [[3.959, 4.924, 6.099], [8.953, 10.741, 4.115], [7.636, 6.362, 11.208], [6.171, 3.061, 9.248], [1.195, 6.717, 7.924], [6.57, 9.599, 1.326], [7.726, 10.887, 8.84], [2.267, 2.991, 9.162], [7.429, 7.245, 4.286], [6.88, 2.774, 5.357], [4.335, 0.401, 7.178], [4.787, 8.279, 8.796], [11.318, 11.001, 6.97], [1.324, 6.783, 0.616], [4.636, 6.453, 2.248], [4.296, 1.075, 0.39], [1.689, 10.529, 3.359], [9.134, 3.826, 2.164], [0.262, 1.152, 0.171], [2.178, 3.57, 2.32], [10.194, 9.079, 10.503], [10.104, 5.064, 5.598]], "O": [[0.779, 1.477, 2.739], [11.235, 10.411, 4.742], [0.268, 7.605, 3.028], [9.622, 1.646, 3.678], [5.262, 6.646, 10.817], [7.894, 8.763, 10.763], [0.401, 1.808, 5.371], [2.219, 4.72, 7.561], [2.256, 5.962, 3.091], [2.466, 10.963, 1.049], [6.696, 9.686, 3.894], [2.324, 2.276, 0.26], [2.653, 0.482, 5.058], [7.577, 5.449, 6.257], [9.433, 11.224, 10.733], [3.138, 10.078, 8.469], [7.363, 5.124, 9.007], [2.365, 8.278, 4.414], [0.693, 9.067, 8.541], [4.37, 1.535, 9.397], [5.819, 0.55, 5.117], [5.247, 3.101, 6.93], [0.856, 6.322, 5.377], [3.325, 7.727, 6.783], [7.652, 7.512, 7.972], [11.133, 9.723, 1.577], [5.425, 6.237, 7.602], [1.996, 9.103, 10.72], [2.666, 3.175, 4.823], [0.315, 4.627, 0.992], [10.166, 6.895, 7.346], [2.243, 1.731, 7.185], [3.244, 5.363, 0.604], [9.0, 0.315, 6.335], [4.242, 4.316, 9.786], [4.566, 2.875, 1.896], [6.524, 4.647, 1.335], [0.057, 3.21, 10.173], [4.768, 7.166, 4.618], [9.092, 8.599, 2.997], [5.399, 4.535, 3.769], [9.345, 4.718, 11.234], [0.126, 5.906, 10.074], [8.159, 11.203, 1.723], [11.181, 3.726, 3.671], [2.916, 6.7, 9.756], [4.386, 9.739, 5.232], [7.085, 2.697, 2.986], [1.09, 0.014, 9.63], [10.386, 1.412, 8.13], [9.142, 3.029, 6.239], [8.885, 5.503, 3.788], [8.736, 8.528, 5.761], [5.838, 10.163, 8.029], [6.664, 7.418, 1.951], [7.045, 0.962, 10.942], [4.721, 10.882, 2.756], [10.201, 7.423, 0.867], [9.46, 9.392, 8.161], [3.092, 8.349, 1.559], [9.395, 1.979, 0.729], [7.666, 1.775, 7.937], [4.545, 9.861, 11.217]], "Si": [[5.405, 10.636, 4.2], [3.769, 8.224, 5.32], [5.882, 3.637, 2.458], [2.051, 1.898, 5.577], [3.959, 5.708, 10.522], [10.925, 4.576, 10.87], [11.128, 2.115, 3.88], [7.023, 5.994, 7.682], [9.057, 8.074, 7.267], [1.794, 9.974, 9.317], [10.43, 8.378, 2.179], [9.143, 1.725, 7.19], [3.099, 9.569, 0.513], [1.4, 6.967, 4.032], [8.451, 0.722, 0.402]]}}, "structure_relaxed_by_dft": {"cubic_cell_side_angstrom": 11.332, "positions_angstrom": {"La": [[3.953, 4.9, 6.065], [8.937, 10.705, 4.098], [7.628, 6.372, 11.154], [6.175, 3.056, 9.23], [1.189, 6.676, 7.883], [6.557, 9.577, 1.326], [7.704, 10.819, 8.873], [2.273, 2.982, 9.146], [7.392, 7.227, 4.277], [6.893, 2.757, 5.322], [4.355, 0.416, 7.159], [4.762, 8.254, 8.758], [11.294, 10.98, 6.945], [1.32, 6.737, 0.618], [4.621, 6.441, 2.229], [4.292, 1.054, 0.384], [1.708, 10.479, 3.343], [9.143, 3.853, 2.161], [0.259, 1.133, 0.195], [2.186, 3.548, 2.317], [10.21, 9.078, 10.455], [10.068, 5.062, 5.602]], "O": [[0.772, 1.476, 2.751], [11.21, 10.379, 4.731], [0.28, 7.605, 2.989], [9.565, 1.677, 3.697], [5.253, 6.645, 10.767], [7.866, 8.769, 10.708], [0.385, 1.817, 5.387], [2.21, 4.682, 7.524], [2.238, 5.931, 3.063], [2.442, 10.916, 1.031], [6.668, 9.653, 3.866], [2.319, 2.268, 0.266], [2.63, 0.456, 5.05], [7.549, 5.452, 6.225], [9.397, 11.189, 10.748], [3.114, 10.065, 8.412], [7.348, 5.103, 8.977], [2.37, 8.248, 4.38], [0.688, 9.005, 8.485], [4.37, 1.527, 9.37], [5.812, 0.569, 5.081], [5.246, 3.098, 6.889], [0.84, 6.319, 5.358], [3.299, 7.705, 6.765], [7.611, 7.508, 7.956], [11.086, 9.745, 1.564], [5.391, 6.216, 7.586], [1.996, 9.033, 10.667], [2.664, 3.152, 4.808], [0.301, 4.566, 0.983], [10.121, 6.851, 7.356], [2.229, 1.7, 7.183], [3.245, 5.339, 0.604], [8.964, 0.33, 6.268], [4.248, 4.291, 9.76], [4.57, 2.852, 1.872], [6.516, 4.638, 1.29], [0.05, 3.174, 10.105], [4.772, 7.145, 4.607], [9.045, 8.57, 2.952], [5.361, 4.544, 3.727], [9.304, 4.706, 11.182], [0.144, 5.868, 10.029], [8.108, 11.202, 1.763], [11.154, 3.74, 3.679], [2.899, 6.663, 9.709], [4.371, 9.721, 5.217], [7.085, 2.715, 2.975], [1.034, 11.297, 9.625], [10.253, 1.302, 8.196], [9.124, 3.036, 6.311], [8.847, 5.487, 3.791], [8.733, 8.481, 5.727], [5.82, 10.135, 8.023], [6.65, 7.397, 1.925], [7.012, 0.983, 10.939], [4.688, 10.858, 2.729], [10.192, 7.423, 0.821], [9.442, 9.371, 8.127], [3.073, 8.31, 1.564], [9.385, 1.994, 0.752], [7.564, 1.706, 7.887], [4.539, 9.813, 11.169]], "Si": [[5.381, 10.615, 4.175], [3.759, 8.203, 5.305], [5.877, 3.639, 2.427], [2.041, 1.878, 5.571], [3.956, 5.69, 10.48], [10.884, 4.537, 10.813], [11.082, 2.125, 3.889], [6.992, 5.981, 7.657], [9.03, 8.048, 7.245], [1.781, 9.917, 9.27], [10.398, 8.378, 2.147], [9.074, 1.689, 7.198], [3.088, 9.522, 0.501], [1.39, 6.949, 4.004], [8.423, 0.746, 0.439]]}}, "run_times": ["melt and quench on the learned potential PET-MAD-S 1.6 (with VASP's single points, to correct its pressure), 6 runs (100 to 103 atoms): 7,327 to 8,605 s each on 4 vCPUs (AMD EPYC).", "r²SCAN+rVV10 relaxation in VASP, 6 runs (100 to 103 atoms): 438 to 1,189 s each on 16 vCPUs (AMD EPYC, Intel Xeon).", "r²SCAN response to a field in VASP, 4 runs (100 to 103 atoms): 1,656 to 3,093 s each on 16 vCPUs (AMD EPYC, Intel Xeon).", "r²SCAN+rVV10 force constants in VASP, 4 runs (100 to 103 atoms): 832 to 1,421 s each on 16 vCPUs (AMD EPYC, Intel Xeon).", "r²SCAN+rVV10 elastic constants in VASP, 6 runs (100 to 103 atoms): 1,358 to 1,958 s each on 16 vCPUs (AMD EPYC, Intel Xeon).", "HSE06 levels in VASP, 4 runs (100 to 103 atoms): 349 to 474 s each on 16 vCPUs (AMD EPYC).", "r²SCAN optical spectrum in VASP, 4 runs (100 to 103 atoms): 1,130 to 1,817 s each on 16 vCPUs (AMD EPYC)."]}